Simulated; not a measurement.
{"defect": "N in place of O", "place": "1.4 Å from the electrode's outer plane at interface 2", "stack": "orthorhombic Hf₀.₅Zr₀.₅O₂ between TiN(111) electrodes", "series": ["N in place of O, in a stack of orthorhombic Hf₀.₅Zr₀.₅O₂ between TiN(111) electrodes, by its depth", "Impurities in place of O at interface 2, in a stack of orthorhombic Hf₀.₅Zr₀.₅O₂ between TiN(111) electrodes, by the element", "N in place of O at the interface, for orthorhombic Hf₀.₅Zr₀.₅O₂ between electrodes, by the electrode"], "model": "The clean cell has 356 atoms and an area of 160 Å², with sides of 15.2 and 10.5 Å. It repeats the electrode and the oxide with no vacuum, so it's a shorted capacitor with two interfaces, whose outer planes of metal are 17.9 Å apart. The electrode is 7 atomic planes of rock-salt TiN(111), ending in Ti. It's strained by +1.6% and +1.3% in the plane, to fit the oxide, which has r²SCAN's lattice. The oxide has its exact formula, with no further oxygen for the electrode. Its interior is polarised across the layers, from interface 2 towards interface 1, and its planes of Hf and Zr alternate. From interface 1 to 2, its planes of 12 cations have 12, 24, 24, 24, 24, 24 and 12 O atoms before, between and after them. The learned potential PET-MAD annealed its faces from 2200 K, with springs that kept the electrode whole and the layers from mixing. r²SCAN took the lowest of 3 such stacks, tried 28 local disturbances on it (none of the last round lowered it by over 0.06 eV), and relaxed its atoms and period. It is one model, and a real interface has many structures.", "method": "Plane-wave PAW DFT, with waves that fade out about a cutoff of 510 eV and end at 561, a shifted 2×2×1 k-mesh and 0.2 eV of Gaussian smearing, extrapolated to none. The meta-GGA r²SCAN relaxed all the atoms. The screened hybrid HSE06, the meta-GGA LAK and the GGA PBEsol are single points on its structures. Each functional's last run had a search for lower electronic states, and a free spin unless a note says otherwise. A hybrid gives the oxide the widest gap of these, and is the least suited to the metal. The learned potential PET-MAD relaxed 11 starts at this site. r²SCAN relaxed 1 of the resulting forms. Before r²SCAN's lowest form was chosen, another learned potential relaxed 64 distortions of the best so far, which gave no new form to try. The lattice is the clean stack's. Every formation energy includes r²SCAN's step to a 4×4×1 mesh, which is +0.01 eV. The oxide's band edges are its bulk's in the same functional, lined up by the potential at its inner atoms. The cell is neutral, so any charge on the defect comes from the electrodes, whose Fermi level sets it. Every value is for this cell's 6.3 × 10¹³ defects per cm², with no correction to a lone defect. Inside the oxide that density favours smaller charges, lowers a positive defect's levels and raises a negative one's. No value has vibrations or temperature.", "known_errors": "Against 10 measured barriers for electrons, in stacks with stoichiometric interfaces, HSE06 was 1.34 eV off on average (42% of their size), mostly too low. That failed our check, as it did no better between like cases than predicting no change. Against 8 measured barriers for electrons, in stacks with oxidised interfaces, HSE06 was 0.80 eV off on average (25% of their size), mostly too low. That failed our check, as it did no better between like cases than predicting no change. A defect's shift of the barrier had the measured sign in 9 of 9 cases in HSE06, as a median over sites, though 7 of those medians were under 0.1 eV. No formation energy or size of a shift was checked. Where this model's barriers differ from a real gate's, a defect inside the oxide can take another charge there, and its energy differs by about its charge times that. In r²SCAN, doubling the cell's area (at one k-point) lowered the formation energies of charged defects inside the oxide by 0.07 to 0.21 eV in HfO₂ (four cases, averaging 3.5% of their mean size) and by 0.4 to 0.5 eV in SiO₂ (three, 23%). It moved two in amorphous Al₂O₃ by −0.1 and +0.7 eV, the second of which had rebuilt the small cell's glass, and two at an interface by up to 0.06 eV. A harder search, from other random starts, agreed within 0.02 eV in 22 of 23 sampled cases, and lowered one O vacancy in a glass by 1.4 eV (23%). Both used only PET-MAD. Further starts from another learned potential lowered 5 of 50 cases by over 0.1 eV, by a median of 0.4 eV (19%) and up to 4.8, and the method says whether this case had those. No search annealed, so a lower form can still be missed, above all in a glass.", "notes": ["In HSE06, LAK, r²SCAN and PBEsol the oxide's inner atoms hold a little charge at the Fermi level, in the tails of the electrode's states or in states of their own.", "With a free spin HSE06 makes a false magnet of this electrode (0.10 μB on its average atom), so its values here have no spin.", "In LAK the spins of far atoms differ from the clean stack's, which adds noise to that energy."], "conventions": "A formation energy exchanges atoms with N₂ molecules and O₂ molecules. Edges and peaks count from the Fermi level, and the near atoms' places from the defect, with z rising through the oxide from interface 1 to 2. The barrier runs from the Fermi level to the oxide's conduction edge. The bands' shift fades towards a far electrode because the two are shorted. The barrier's shift follows that of the bands back to the nearer interface, and a positive one raises the electrode's effective work function. A peak is one in the density of Kohn–Sham states on the oxide's atoms near the defect, between −5 and +2.8 eV, and isn't a charge transition level. An orbital of both spins that lay wholly on those atoms would count as two states.", "the_site_in_the_clean_stack_in_r²SCAN": [{"atom": "O355", "bonds_angstrom": ["Ti 2.08", "Hf 2.16", "Ti 2.19", "Ti 2.33", "Hf 2.43"], "bader_charge": -1.45}], "formation_energy_eV": {"HSE06": 1.78, "LAK": 2.11, "r²SCAN": 1.98, "PBEsol": 1.86}, "electron_barrier_of_the_clean_interface_eV": {"HSE06": 0.77, "LAK": 0.54, "r²SCAN": 0.55, "PBEsol": 0.43}, "shift_of_that_barrier_eV": {"HSE06": 0.05, "LAK": 0.04, "r²SCAN": 0.04, "PBEsol": 0.04}, "agreement_of_the_functionals": {"formation_energy": "the same sign in all, with a spread of 0.33 eV, or 17% of its mean size", "shift_of_the_barrier": "the same sign in all, with a spread of 0.01 eV"}, "relaxed_structure": {"r²SCAN": {"bonds_angstrom": {"N357": {"Ti1": 2.08, "Ti20": 2.09, "Hf339": 2.14, "Ti17": 2.27, "Hf341": 2.3}}, "largest_move_of_a_host_atom_angstrom": {"within 5 Å": 0.14, "beyond": 0.05}, "near_atoms_angstrom": {"N357": [0.0, 0.0, 0.0], "Ti1": [1.29, 0.93, 1.34], "Ti20": [-0.21, -1.64, 1.28], "Hf339": [-0.57, 1.56, -1.34], "Ti17": [-1.65, 0.82, 1.32], "Hf341": [1.65, -0.96, -1.27], "O319": [0.8, 0.53, -2.6], "O325": [-1.69, -0.01, -2.29], "O354": [1.21, -2.63, 0.04], "N22": [1.29, -0.86, 2.51], "O352": [1.25, 2.71, 0.06], "N39": [-0.21, 1.78, 2.48], "N38": [-1.73, -0.87, 2.46], "O317": [0.35, -2.1, -2.53], "Ti4": [2.8, -1.78, 1.44], "Hf337": [-3.17, -1.04, -1.43], "Ti60": [-0.21, 0.01, 3.69]}}}, "electrons": {"HSE06": {"oxide_edges_nearest_the_defect_in_the_clean_stack_eV": {"valence": -4.8, "conduction": 0.77}, "those_edges_as_the_layer_of_defects_shifts_them_eV": {"valence": -4.77, "conduction": 0.8}, "peaks_that_it_adds_in_that_gap": "none found", "bader_electrons_gained_by_the_electrode": -0.18, "bader_charges": {"N357": -1.88, "Ti1": 1.6, "Ti20": 1.63, "Hf339": 2.25, "Ti17": 1.36, "Hf341": 2.33}, "their_changes_from_the_clean_stack": {"Ti1": 0.0, "Ti20": 0.05, "Hf339": 0.02, "Ti17": 0.03, "Hf341": 0.01}, "shift_of_the_oxide's_bands_eV_by_distance_from_that_interface": {"4 Å": 0.03, "6 Å": 0.04, "9 Å": 0.03, "11 Å": 0.02, "14 Å": 0.01}}, "LAK": {"oxide_edges_nearest_the_defect_in_the_clean_stack_eV": {"valence": -4.04, "conduction": 0.54}, "those_edges_as_the_layer_of_defects_shifts_them_eV": {"valence": -4.02, "conduction": 0.56}, "peaks_that_it_adds_in_that_gap": "none found", "bader_electrons_gained_by_the_electrode": -0.24, "bader_charges": {"N357": -1.9, "Ti1": 1.62, "Ti20": 1.66, "Hf339": 2.22, "Ti17": 1.41, "Hf341": 2.3}, "their_changes_from_the_clean_stack": {"Ti1": 0.01, "Ti20": 0.05, "Hf339": 0.02, "Ti17": 0.03, "Hf341": 0.02}, "spin_on_the_near_atoms_muB": 0.2, "shift_of_the_oxide's_bands_eV_by_distance_from_that_interface": {"4 Å": 0.02, "6 Å": 0.03, "9 Å": 0.02, "11 Å": 0.01, "14 Å": 0.0}}, "r²SCAN": {"oxide_edges_nearest_the_defect_in_the_clean_stack_eV": {"valence": -3.9, "conduction": 0.55}, "those_edges_as_the_layer_of_defects_shifts_them_eV": {"valence": -3.88, "conduction": 0.57}, "peaks_that_it_adds_in_that_gap": "none found", "bader_electrons_gained_by_the_electrode": -0.2, "bader_charges": {"N357": -1.84, "Ti1": 1.56, "Ti20": 1.59, "Hf339": 2.19, "Ti17": 1.33, "Hf341": 2.27}, "their_changes_from_the_clean_stack": {"Ti1": 0.0, "Ti20": 0.05, "Hf339": 0.01, "Ti17": 0.03, "Hf341": 0.01}, "spin_on_the_near_atoms_muB": 0.19, "shift_of_the_oxide's_bands_eV_by_distance_from_that_interface": {"4 Å": 0.03, "6 Å": 0.03, "9 Å": 0.02, "11 Å": 0.01, "14 Å": 0.0}}, "PBEsol": {"oxide_edges_nearest_the_defect_in_the_clean_stack_eV": {"valence": -3.45, "conduction": 0.43}, "those_edges_as_the_layer_of_defects_shifts_them_eV": {"valence": -3.42, "conduction": 0.45}, "peaks_that_it_adds_in_that_gap": "none found", "bader_electrons_gained_by_the_electrode": -0.19, "bader_charges": {"N357": -1.75, "Ti1": 1.48, "Ti20": 1.5, "Hf339": 2.11, "Ti17": 1.25, "Hf341": 2.19}, "their_changes_from_the_clean_stack": {"Ti1": 0.0, "Ti20": 0.04, "Hf339": 0.0, "Ti17": 0.03, "Hf341": 0.0}, "spin_on_the_near_atoms_muB": 0.0, "shift_of_the_oxide's_bands_eV_by_distance_from_that_interface": {"4 Å": 0.03, "6 Å": 0.03, "9 Å": 0.02, "11 Å": 0.01, "14 Å": 0.0}}}, "run_times": ["search of the defect's forms with the learned potential PET-MAD (356 atoms): 164 s on 16 vCPUs (AMD EPYC).", "relaxation with r²SCAN (356 atoms): 15 s on one H200.", "single point with r²SCAN (356 atoms): 3,447 s on 32 vCPUs (AMD EPYC).", "relaxation with r²SCAN (356 atoms): 5,288 s on 32 vCPUs (AMD EPYC 9755).", "relaxations with a learned potential, and not DFT (356 atoms): 10 s on one shared H100.", "single point with r²SCAN, 2 runs (356 atoms): 99 to 107 s each on one H100.", "single point with r²SCAN (356 atoms): 243 s on one H200.", "single point with HSE06, 2 runs (356 atoms): 126 to 2,699 s each on one H200.", "single point with HSE06 (356 atoms): 140 s on one H100.", "single point with LAK (356 atoms): 6,548 s on 32 vCPUs (AMD EPYC).", "single point with LAK (356 atoms): 177 s on one H100.", "single point with PBEsol (356 atoms): 561 s on 32 vCPUs (AMD EPYC).", "single point with PBEsol (356 atoms): 46 s on one H100."]}